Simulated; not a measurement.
{"formula": "Cs2Ag2HgCl6", "space_group": "R-3m", "property": "relaxed structure and formation energy", "method": {"name": "r²SCAN+rVV10", "program": "dft"}, "notes": ["A learned potential took the relaxation's first steps, and DFT finished it. No distortion of lower symmetry was looked for, except any that an order of spins or orbitals brings, so the crystal may be unstable against one.", "The values with spin–orbit coupling rest on a further run, with no atom moved. All the others leave it out.", "The hull is built from a list of measured and predicted phases of these elements, in the same method. Most of those were relaxed by a learned potential and then loosely by DFT, which in a few left the potential's cell as it was.", "In our tests the cohesive energies of 22 transition metals missed by 0.4 eV per atom on average, and a compound carries its elements' errors in proportion.", "The formation energy is relative to bcc Cs, fcc Ag, solid Hg and Cl₂ molecules.", "Our list of phases has no other structure of this formula, so none was compared.", "r²SCAN+rVV10 puts Cu's and Ag's filled d levels too high, so such a compound's gap is typically 1 to 2 eV too narrow, and can close."], "values": {"formation_energy_eV_per_atom": -1.291, "energy_above_hull_meV_per_atom": 66, "cohesive_energy_eV_per_atom": 2.79, "band_gap_eV": 1.35, "gap_is_direct": true, "least_direct_gap_eV": 1.35, "density_g_per_cm3": 4.4, "volume_Å3_per_atom": 30.67, "magnetic_order": "none", "formation_energy_with_spin_orbit_eV_per_atom": -1.287, "band_gap_with_spin_orbit_eV": 1.27, "least_direct_gap_with_spin_orbit_eV": 1.27, "dimensions_of_bonding": 3, "is_polar": false, "nearest_neighbours_Å": {"Ag–Cl": 2.45, "Hg–Cl": 2.66, "Cs–Cl": 3.53}, "neighbours": {"Cs": "12 Cl (3 at 3.53, 6 at 3.91 and 3 at 4.30 Å) and 1 Ag at 3.65 Å [CsCl₁₂ cuboctahedron]", "Ag": "3 Cl at 2.45 Å and 1 Ag at 2.83 Å [AgCl₃ trigonal plane]", "Hg": "6 Cl at 2.66 Å [HgCl₆ octahedron, angles 84 to 96°]", "Cl": "1 Ag at 2.45 Å, 1 Hg at 2.66 Å (Ag–Cl–Hg 143°) and 4 Cs (1 at 3.53, 2 at 3.91 and 1 at 4.30 Å)"}, "lowest_mixture_of_other_formulas": [{"formula": "CsHgCl3", "space_group": "P3_2", "share_of_atoms": 0.455, "formation_energy_eV_per_atom": -1.502, "structure_is_from": "the Materials Project"}, {"formula": "CsAgCl2", "space_group": "Cmcm", "share_of_atoms": 0.364, "formation_energy_eV_per_atom": -1.518, "structure_is_from": "the Materials Project"}, {"formula": "AgCl", "space_group": "Fm-3m", "share_of_atoms": 0.182, "formation_energy_eV_per_atom": -0.673, "structure_is_from": "the Materials Project"}], "energy_above_that_mixture_meV_per_atom": 66}, "structure": {"cell": {"a": 7.799, "c": 19.214}, "sites": [["Cs", "6c", 0, 0, 0.2367], ["Ag", "6c", 0, 0, 0.4265], ["Hg", "3a", 0, 0, 0], ["Cl", "18h", 0.1522, 0.8478, 0.0874]], "relaxed_in": "r²SCAN+rVV10", "before_relaxation": {"source": "a calculated one from the Alexandria database", "space_group": "R-3m", "cell": {"a": 7.927, "c": 20.25}, "sites": [["Cs", "6c", 0, 0, 0.2296], ["Ag", "6c", 0, 0, 0.426], ["Hg", "3a", 0, 0, 0], ["Cl", "18h", 0.1526, 0.8474, 0.0852]]}}, "notes_on_the_results": {"notes": ["Through its 3 Cl, Ag shares corners with 3 Hg. Through its 6 Cl, Hg shares corners with 6 Ag. That count leaves out Cs.", "No moments survive from a start with parallel spins.", "The band gap is direct, at Γ."], "on_the_method": {"known_error": "On compounds with a large volume per atom in our tests, it missed measured formation enthalpies by 0.06 eV per atom and volumes by 1.7% on average. Its competing phases and elements may have used any of our builds. Put on one zero, their energies agreed within 0.13 meV per atom in nine of ten, but about one magnetic run in fifty ended in another state."}}, "run_times": {"relaxation_and_ground_state": ["The learned potential PET-MAD, first guess at the structure, which DFT may not use (11 atoms): 16 s on 4 vCPUs (Intel Xeon).", "r²SCAN+rVV10 single point, 3 runs (11 atoms): from 7 s (16 k-points) to 19 s (5×5×5 k-mesh) on 4 vCPUs (Intel Xeon), summing to 43 s.", "r²SCAN+rVV10 relaxation (11 atoms, 3×3×3 k-mesh, 6 steps): 15 s on 4 vCPUs (Intel Xeon).", "r²SCAN+rVV10 single point with band energies (11 atoms, 3×3×3 k-mesh, bands at 39 k-points): 12 s on 16 vCPUs (Intel Xeon).", "r²SCAN+rVV10 single point with band energies (11 atoms, 3×3×3 k-mesh, bands at 3 k-points): 8 s on 4 vCPUs (Intel Xeon).", "r²SCAN+rVV10+SOC single point with band energies (11 atoms, 16 k-points, bands at 7 k-points): 11 s on 16 vCPUs (Intel Xeon).", "Together these used 12 vCPU-minutes."]}}